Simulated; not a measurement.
{"formula": "CsYTe3O8", "space_group": "R-3", "property": "an insulator's quasiparticle gap, as photoemission measures it", "method": {"name": "G₀W₀, starting from the crystal as relaxed in r²SCAN", "program": "dft", "settings": {"start": "HSE06"}, "as_run": ["G₀W₀ from HSE06, by the DFT code, on the structure that r²SCAN relaxed in the DFT code, with the screening's full dependence on frequency and without spin–orbit coupling or phonons."], "by_quantity": ["band gap, least direct gap: G₀W₀ from HSE06"], "in_general": "One step of many-body perturbation theory corrects a starting functional's band edges for screened exchange and correlation. Excitons, phonons and spin–orbit coupling, which usually lower absorption edges, are left out. Started from r²SCAN it averaged 0.1 eV above 24 simple solids' measured gaps, and started from HSE06 0.3, scattering by 0.2. From r²SCAN, shallow filled d levels left gaps too narrow, by 1.4 eV in CuCl and 0.5 in ZnO, probably partly because our basis is incomplete. The DFT code calculates the quasiparticle levels. Our own scripts extrapolate them in plane waves and k-points, interpolate the corrections onto the crystal's denser bands, and for heavy atoms may estimate spin–orbit coupling from its effect in r²SCAN."}, "notes": ["G₀W₀ from HSE06, by the DFT code, on the structure that r²SCAN relaxed in the DFT code, with the screening's full dependence on frequency and without spin–orbit coupling or phonons."], "caution": "Some of these results are doubtful; see the notes after them.", "structure": {"cell": {"a": 7.341, "c": 29.149}, "sites": [["Cs", "6c", 0, 0, 0.1422], ["Y", "3a", 0, 0, 0], ["Y", "3b", 0, 0, 0.5], ["Te", "18f", 0.0011, 0.4972, 0.9402], ["O", "6c", 0, 0, 0.261], ["O", "6c", 0, 0, 0.383], ["O", "18f", 0.0062, 0.2486, 0.9515], ["O", "18f", 0.0413, 0.5244, 0.1227]], "relaxed_in": "r²SCAN", "starting_structure": "a measured one from the Crystallography Open Database"}, "values": {"band_gap_by_G₀W₀_from_HSE06_in_eV": 5.69, "least_direct_gap_by_G₀W₀_from_HSE06_in_eV": 5.74, "excess_of_the_least_direct_gap_over_the_band_gap_by_G₀W₀_from_HSE06_in_eV": 0.05}, "notes_on_the_results": {"notes": ["Band gap by G₀W₀: 5.69 eV, indirect, from a point near k = (0, 0.39, 0.3) to a point near k = (0.65, −0.29, 0.49). The least direct gap is 5.74 eV, at a point near k = (0.48, −0.19, 0.17). Here k is in the reciprocal axes of the conventional cell.", "In HSE06, G₀W₀'s two edge states lie 4.68 eV apart. With bare exact exchange in place of HSE06's exchange and correlation they would lie 11.6 eV apart, so screening takes back 5.9 eV. The quasiparticles' weights Z are 0.80 at the top and 0.83 at the bottom.", "Convergence: 16 k-points, with the screening and the empty bands cut off at 100 eV, give an unconverged 5.41 eV. Extrapolating the mesh, from 8 and 16 points, changes that by −0.05 eV. Extrapolating the basis, by runs with harder PAW files and cutoffs of up to 260 eV on a coarser mesh, from r²SCAN, and by a remainder that is fitted to higher cutoffs in small cells, changes it by +0.33 eV. An edge lies between the mesh's points, where the correction is interpolated. The numerical error is about ±0.09 eV, mostly from the basis.", "Spin–orbit coupling narrows r²SCAN's gap by 0.04 eV."], "on_the_method": {"caveats": ["An edge lies between the mesh's points, where the correction is interpolated. The numerical error is about ±0.09 eV, mostly from the basis."], "uncertainty_of_the_calculation": {"band gap": "0.09 eV"}}}, "run_times": {"this_calculation": ["G₀W₀@HSE06 quasiparticle energies with their ground state (26 atoms, 2×2×2 k-mesh, 1,146 bands, 100 eV screening cutoff): 60 s on 16 vCPUs (Intel Xeon).", "G₀W₀@HSE06 quasiparticle energies with their ground state (26 atoms, 16 k-points, 1,146 bands, 100 eV screening cutoff): 22 s on 60 vCPUs (AMD EPYC).", "G₀W₀@r²SCAN quasiparticle energies with their ground state, 3 runs (26 atoms, 1 k-point): from 9 s (1,146 bands, 100 eV screening cutoff) to 77 s (2,298 bands, 165 eV screening cutoff) on 4 vCPUs (AMD EPYC), summing to 2.1 min.", "G₀W₀@r²SCAN quasiparticle energies with their ground state (26 atoms, 1 k-point, 4,433 bands, 260 eV screening cutoff): 92 s on 16 vCPUs (AMD EPYC).", "r²SCAN single point with band energies, 2 runs (26 atoms, 25 k-points): 6 s (bands at 2 k-points) and 7 s (bands at 4 k-points) on 4 vCPUs (AMD EPYC).", "r²SCAN+SOC single point with band energies (26 atoms, 25 k-points, with a search for the band edges over many further k-points): 28 s on 16 vCPUs (AMD EPYC).", "Together these used 79 vCPU-minutes."]}}